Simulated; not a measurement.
{"formula": "SrCuMg30O32", "space_group": "P4/mmm", "property": "electric field gradients and quadrupole couplings", "method": {"name": "r²SCAN+U (U = 3 eV on Cu)", "program": "dft", "known_error": "In our tests on 74 crystals, none a known magnet or with a U, 83 quadrupole couplings lay typically 10% from the measured ones, but small ones can be far off, and in four salts with nearly degenerate d orbitals Fe's Mössbauer splittings were mostly 1.6 to 3 times too large."}, "notes": ["The gradients are for atoms at rest. Vzz is the tensor's principal value of largest size. A coupling is the size of eQVzz/h, for the isotope's tabulated quadrupole moment Q (Stone, IAEA, INDC(NDS)-0833, 2021). A site's number counts its element's sites in the structure's order.", "The gradients are those of the magnetic state, whose order, uneven filling of the orbitals or slight distortion can give a site a gradient or an asymmetry that the structure's symmetry forbids. Where it makes a site's atoms differ, the largest is given. An NQR line leaves out the hyperfine field of that order, which would split it.", "The remaining notes are on the crystal's structure and ground state.", "In our tests on ten oxides and oxychlorides of divalent Cu, the gap in r²SCAN with a U missed measured ones by 0.4 eV on average, and was from 1.0 too narrow to 0.4 too wide.", "r²SCAN+U can choose the wrong magnetic order, or give one to a crystal that really has none."], "caution": "Some of these results are doubtful; see the notes after them.", "values": {"sites": {"Sr": {"Vzz_1e21_V_per_m2": 0.53, "asymmetry": 0.0, "isotope": "87Sr", "quadrupole_coupling_size_MHz": 3.88, "highest_NQR_line_MHz": 0.646}, "Cu": {"Vzz_1e21_V_per_m2": -24.5, "asymmetry": 0.0, "Vzz_axis": "along c (towards a neighbouring O)", "isotope": "63Cu", "quadrupole_coupling_size_MHz": 130, "highest_NQR_line_MHz": 65.2}, "Mg1": {"Vzz_1e21_V_per_m2": -2.88, "asymmetry": 0.0, "isotope": "25Mg", "quadrupole_coupling_size_MHz": 13.8, "highest_NQR_line_MHz": 4.15}, "Mg2": {"Vzz_1e21_V_per_m2": -1.57, "asymmetry": 0.0, "isotope": "25Mg", "quadrupole_coupling_size_MHz": 7.53, "highest_NQR_line_MHz": 2.26}, "Mg3": {"Vzz_1e21_V_per_m2": -0.25, "asymmetry": 0.61, "isotope": "25Mg", "quadrupole_coupling_size_MHz": 1.19, "highest_NQR_line_MHz": 0.337}, "Mg4": {"Vzz_1e21_V_per_m2": -3.69, "asymmetry": 0.24, "isotope": "25Mg", "quadrupole_coupling_size_MHz": 17.7, "highest_NQR_line_MHz": 5.27}, "Mg5": {"Vzz_1e21_V_per_m2": -0.3, "asymmetry": 0.43, "isotope": "25Mg", "quadrupole_coupling_size_MHz": 1.45, "highest_NQR_line_MHz": 0.421}, "Mg6": {"Vzz_1e21_V_per_m2": 0.33, "asymmetry": 0.43, "isotope": "25Mg", "quadrupole_coupling_size_MHz": 1.57, "highest_NQR_line_MHz": 0.455}, "Mg7": {"Vzz_1e21_V_per_m2": 0.38, "asymmetry": 0.7, "isotope": "25Mg", "quadrupole_coupling_size_MHz": 1.81, "highest_NQR_line_MHz": 0.502}, "Mg8": {"Vzz_1e21_V_per_m2": 0.24, "asymmetry": 0.48, "isotope": "25Mg", "quadrupole_coupling_size_MHz": 1.17, "highest_NQR_line_MHz": 0.336}, "O1": {"Vzz_1e21_V_per_m2": -3.84, "asymmetry": 0.0, "isotope": "17O", "quadrupole_coupling_size_MHz": 2.37, "highest_NQR_line_MHz": 0.712}, "O2": {"Vzz_1e21_V_per_m2": -0.13, "asymmetry": 0.0, "isotope": "17O", "quadrupole_coupling_size_MHz": 0.081, "highest_NQR_line_MHz": 0.024}, "O3": {"Vzz_1e21_V_per_m2": 0.68, "asymmetry": 0.3, "isotope": "17O", "quadrupole_coupling_size_MHz": 0.422, "highest_NQR_line_MHz": 0.124}, "O4": {"Vzz_1e21_V_per_m2": -3.97, "asymmetry": 0.06, "isotope": "17O", "quadrupole_coupling_size_MHz": 2.46, "highest_NQR_line_MHz": 0.737}, "O5": {"Vzz_1e21_V_per_m2": 0.59, "asymmetry": 0.67, "isotope": "17O", "quadrupole_coupling_size_MHz": 0.368, "highest_NQR_line_MHz": 0.103}, "O6": {"Vzz_1e21_V_per_m2": 3.58, "asymmetry": 0.35, "isotope": "17O", "quadrupole_coupling_size_MHz": 2.22, "highest_NQR_line_MHz": 0.651}, "O7": {"Vzz_1e21_V_per_m2": -0.45, "asymmetry": 0.59, "isotope": "17O", "quadrupole_coupling_size_MHz": 0.279, "highest_NQR_line_MHz": 0.079}, "O8": {"Vzz_1e21_V_per_m2": -0.19, "asymmetry": 0.88, "isotope": "17O", "quadrupole_coupling_size_MHz": 0.117, "highest_NQR_line_MHz": 0.032}}}, "structure": {"cell": {"a": 8.474, "c": 8.542}, "sites": [["Sr", "1a", 0, 0, 0], ["Cu", "1c", 0.5, 0.5, 0], ["Mg", "1b", 0, 0, 0.5], ["Mg", "1d", 0.5, 0.5, 0.5], ["Mg", "2e", 0, 0.5, 0.5], ["Mg", "2f", 0, 0.5, 0], ["Mg", "4j", 0.2557, 0.2557, 0], ["Mg", "4k", 0.2505, 0.2505, 0.5], ["Mg", "8s", 0.2553, 0, 0.2554], ["Mg", "8t", 0.2526, 0.5, 0.2518], ["O", "2g", 0, 0, 0.2701], ["O", "2h", 0.5, 0.5, 0.2636], ["O", "4i", 0, 0.5, 0.2525], ["O", "4l", 0.2711, 0, 0], ["O", "4m", 0.2534, 0, 0.5], ["O", "4n", 0.2567, 0.5, 0], ["O", "4o", 0.2487, 0.5, 0.5], ["O", "8r", 0.25, 0.25, 0.2493]], "relaxed_in": "r²SCAN+U (U = 3 eV on Cu)", "starting_structure": "a calculated one from the Materials Project"}, "ground_state": {"method": "r²SCAN+U", "program": "dft", "energy_above_hull_meV_per_atom": 52, "magnetic_order": "ferromagnetic", "kind_of_order_is_decided_in_this_method": false}, "notes_on_the_results": {"notes": ["By Löwdin's projections, Cu's d orbitals hold 9.30 electrons, and dxy + dx²−y² − (dxz + dyz)/2 − dz² is −0.67, with z along the axis of Vzz. These counts move charge from anions to cations, so they compare only between sites with like neighbours, and to about 0.03 electron. A positive imbalance makes Vzz more positive, but uneven p orbitals, which aren't counted, often outweigh it.", "Where the asymmetry is near 1, Vzz's sign and axis say little.", "The remaining notes are on the crystal's structure and ground state.", "The magnetic order is undecided, since the lowest states are too close to rank with confidence. The spins lie 8.5 Å or more apart and hardly couple, so they would be paramagnetic at all but the lowest temperatures.", "The electrons with a U may settle in several states, and this is the lowest that a search found in this cell."]}, "run_times": {"this_property": ["r²SCAN+U single point with electric field gradients (64 atoms, 128 k-points, spin-polarised): 43 s on 16 vCPUs (AMD EPYC).", "r²SCAN+U single point (64 atoms, 128 k-points, spin-polarised): 60 s on 16 vCPUs (AMD EPYC).", "Together these used 27 vCPU-minutes."]}}